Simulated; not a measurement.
{"formula": "BaScPt2Ga2", "space_group": "P-3m1", "property": "orbital make-up of the electronic states", "method": {"name": "r²SCAN, with Löwdin's projections of the states", "program": "our DFT code", "known_error": "In our tests on 61 crystals, our DFT code and VASP agreed within 0.05 eV on a centre and 1 point on a share nine times in ten, but another choice of orbitals often changes a share by 10 to 60% of itself, and typically moves a centre by 0.1 eV, or by 0.3 for an early metal's d and 0.7 for a metal's p."}, "notes": ["Our DFT code projects the states on free atoms' orbitals, made orthogonal by Löwdin's method, and our own script averages over energy, so counts and shares are approximate.", "A shell's centre is the mean energy of the middle 80% of its filled states, over all its element's atoms, and its marks are the means around their 10% and 90% points. Its count includes its share of the bonds, so a formally empty shell has one too.", "Energies are from the Fermi level, and states are counted down to −12 eV, or −17 for Ba 5p, Sc 3d, Ga 4s and Ga 4p. A shell may have gaps between its marks, so its centre is a mean and needn't be a level. Weight in a distant band can pull a mark far out, and the centre too.", "Densities of states are of both spins, and are converged to about 5%, except beside narrow peaks and in dips. Those at the Fermi level are averaged over about 0.1 eV, so beside a steep edge they take in its tail.", "The rest of the states lies in shells that aren't named, such as most elements' outer s, or in no orbital, as between the atoms. Most metals' empty p shells aren't projected on, so their neighbours' counts and shares take in part of that weight.", "The empty d shell of Ba is projected on for the shares, and not for the counts.", "The d shells of Ba and Sc are wide enough to take in part of the neighbours' states, so their weight in the filled states and at the Fermi level can be too high.", "These states are calculated without spin–orbit coupling, which would split Ba 5p and Pt 5d."], "structure": {"cell": {"a": 4.428, "c": 7.741}, "sites": [["Ba", "1a", 0, 0, 0], ["Sc", "1b", 0, 0, 0.5], ["Pt", "2d", "1/3", "2/3", 0.3218], ["Ga", "2d", "1/3", "2/3", 0.6821]], "relaxed_in": "r²SCAN", "starting_structure": "a calculated one from the Alexandria database"}, "values": {"filled_shells": {"Ba 5p": {"electrons_per_atom": 6.0, "centre_eV": -13.67, "lower_mark_eV": -13.9, "upper_mark_eV": -13.3}, "Sc 3d": {"electrons_per_atom": 1.8, "centre_eV": -2.57, "lower_mark_eV": -6.4, "upper_mark_eV": -0.3}, "Pt 5d": {"electrons_per_atom": 9.0, "centre_eV": -3.41, "lower_mark_eV": -4.8, "upper_mark_eV": -2.3}, "Ga 4s": {"electrons_per_atom": 1.4, "centre_eV": -6.47, "lower_mark_eV": -8.5, "upper_mark_eV": -1.8}, "Ga 4p": {"electrons_per_atom": 2.5, "centre_eV": -2.75, "lower_mark_eV": -6.0, "upper_mark_eV": -0.3}}, "states_at_the_fermi_level_per_eV_per_atom": 0.52, "mean_states_per_eV_per_atom_in_ranges_from_the_fermi_level": {"−1.5 to 0 eV": 0.44, "−0.3 to 0 eV": 0.55, "0 to 0.3 eV": 0.74, "0 to 1.5 eV": 0.51}, "shares_at_the_fermi_level_percent": {"Ga 4p": 42, "Sc 3d": 21, "Pt 5d": 14, "Ba 5d": 13, "Ga 4s": 2, "the rest": 9}, "states_at_the_fermi_level_per_eV_per_atom_of_its_element": {"Ba 5d": 0.39, "Sc 3d": 0.67, "Pt 5d": 0.21, "Ga 4s": 0.029, "Ga 4p": 0.65}}, "ground_state": {"method": "r²SCAN", "program": "our DFT code", "energy_above_hull_meV_per_atom": 9, "magnetic_order": "none"}, "notes_on_the_results": {"notes": ["Within 1.5 eV of the Fermi level the density of states, per eV and atom and averaged over about 0.1 eV, is highest (0.81) at +0.25 eV. It stays above half of that from −0.78 to +0.62 eV. Within 1.5 eV of the Fermi level it is lowest (0.24) at −1.30 eV."]}, "run_times": {"this_property": ["Our DFT code, r²SCAN single point with density of states, 2 runs (6 atoms, 405 k-points, 2,601-point k-mesh for the density of states): 12 to 16 s each on 16 vCPUs (AMD EPYC).", "Of these, the runs added for the analysis of the shells (methods run: r²SCAN) used 3.2 vCPU-minutes.", "Of these, the runs added for the analysis of the Fermi level (methods run: r²SCAN) used 4.3 vCPU-minutes.", "A calculation may also rest on runs that weren't added for it."]}}